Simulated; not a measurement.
{"formula": "AuGe2SiP4", "space_group": "Fmm2", "property": "orbital make-up of the electronic states", "method": {"name": "r²SCAN, with Löwdin's projections of the states", "program": "our DFT code", "known_error": "In our tests on 61 crystals, our DFT code and VASP agreed within 0.05 eV on a centre and 1 point on a share nine times in ten, but another choice of orbitals often changes a share by 10 to 60% of itself, and typically moves a centre by 0.1 eV, or by 0.3 for an early metal's d and 0.7 for a metal's p."}, "notes": ["Our DFT code projects the states on free atoms' orbitals, made orthogonal by Löwdin's method, and our own script averages over energy, so counts and shares are approximate.", "A shell's centre is the mean energy of the middle 80% of its filled states, over all its element's atoms, and its marks are the means around their 10% and 90% points. Its count includes its share of the bonds, so a formally empty shell has one too.", "Energies are from the Fermi level, and states are counted down to −12 eV, or −17 for Ge 4s, Ge 4p, Si 3p and P 3p. A shell may have gaps between its marks, so its centre is a mean and needn't be a level. Weight in a distant band can pull a mark far out, and the centre too.", "Densities of states are of both spins, and are converged to about 5%, except beside narrow peaks and in dips. Those at the Fermi level are averaged over about 0.1 eV, so beside a steep edge they take in its tail.", "The rest of the states lies in shells that aren't named, such as most elements' outer s, or in no orbital, as between the atoms. Most metals' empty p shells aren't projected on, so their neighbours' counts and shares take in part of that weight.", "These states are calculated without spin–orbit coupling, which would split Au 5d."], "structure": {"cell": {"a": 7.658, "b": 8.197, "c": 10.26}, "sites": [["Au", "4a", 0, 0, 0], ["Ge", "8b", 0.25, 0.25, 0.2473], ["Si", "4a", 0, 0, 0.5044], ["P", "8c", 0, 0.2376, 0.3871], ["P", "8d", 0.239, 0, 0.632]], "relaxed_in": "r²SCAN", "starting_structure": "a calculated one from the Alexandria database"}, "values": {"filled_shells": {"Au 5d": {"electrons_per_atom": 9.5, "centre_eV": -5.36, "lower_mark_eV": -6.8, "upper_mark_eV": -2.7}, "Ge 4s": {"electrons_per_atom": 1.4, "centre_eV": -10.15, "lower_mark_eV": -14.1, "upper_mark_eV": -3.3}, "Ge 4p": {"electrons_per_atom": 2.4, "centre_eV": null, "lower_mark_eV": null, "upper_mark_eV": -2.5}, "Si 3p": {"electrons_per_atom": 2.4, "centre_eV": null, "lower_mark_eV": null, "upper_mark_eV": -3.1}, "P 3p": {"electrons_per_atom": 3.7, "centre_eV": -4.95, "lower_mark_eV": -9.0, "upper_mark_eV": -1.7}}, "states_at_the_fermi_level_per_eV_per_atom": 0.18, "mean_states_per_eV_per_atom_in_ranges_from_the_fermi_level": {"−1.5 to 0 eV": 0.19, "−0.3 to 0 eV": 0.17, "0 to 0.3 eV": 0.22, "0 to 1.5 eV": 0.4}, "shares_at_the_fermi_level_percent": {"P 3p": 36, "Ge 4p": 21, "Ge 4s": 17, "Si 3p": 4, "Au 5d": 4, "the rest": 19}, "states_at_the_fermi_level_per_eV_per_atom_of_its_element": {"Au 5d": 0.052, "Ge 4s": 0.12, "Ge 4p": 0.15, "Si 3p": 0.052, "P 3p": 0.13}}, "ground_state": {"method": "r²SCAN", "program": "our DFT code", "energy_above_hull_meV_per_atom": 97, "magnetic_order": "none"}, "notes_on_the_results": {"notes": ["Part of Ge 4p lies far down, among the s bands, which pull its lower mark down to −12.7 eV, and can pull its centre too, which comes out at −5.99 eV, so neither is given as a value.", "Part of Si 3p lies far down, among the s bands, which pull its lower mark down to −12.9 eV, and can pull its centre too, which comes out at −6.70 eV, so neither is given as a value.", "Within 1.5 eV of the Fermi level the density of states, per eV and atom and averaged over about 0.1 eV, is highest (0.69) at −1.45 eV. It stays above half of that from −1.68 to −1.27 eV, which reaches beyond those 1.5 eV. Within 1.5 eV of the Fermi level it is lowest (0.025) at −1.00 eV."]}, "run_times": {"this_property": ["Our DFT code, r²SCAN single point with density of states (8 atoms, 7×7×7 k-mesh, 14×14×14 k-mesh for the density of states): 20 s on 16 vCPUs (AMD EPYC)."]}}